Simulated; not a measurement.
{"formula": "BaCN2", "space_group": "R-3m", "property": "refractive index and optical absorption", "method": {"name": "r²SCAN by independent particles, moved to HSE06's gap, without excitons, local fields, phonons or spin–orbit coupling", "program": "dft", "known_error": "In our tests on 54 crystals with direct gaps over 1.2 eV, it missed the refractive index measured below the gap by 3% on average, while Abbe numbers were about a quarter too high, and absorption near the edge was often only half the measured."}, "notes": ["Local fields, which are strong in a molecule or a molecular ion, would lower the index most along its bonds, and can halve the birefringence.", "Coordinates of k are in the reciprocal axes of the conventional cell.", "The remaining notes are on the crystal's structure and ground state.", "The gap in r²SCAN is typically 20 to 30% too narrow, by our tests."], "values": {"refractive_index_at_long_wavelengths": 1.79, "electronic_permittivity": 3.19, "refractive_index_at_589_nm": 1.82, "refractive_index_at_589_nm_by_polarisation": {"across c": 1.65, "along c": 2.13}, "birefringence_at_long_wavelengths": 0.434, "birefringence_at_589_nm": 0.475, "abbe_number": 30, "onset_of_direct_absorption_at_1_per_μm_eV": 5.17, "onset_above_band_gap_eV": 1.16, "onset_of_direct_absorption_at_10_per_μm_eV": 5.35, "direct_absorption_at_589_nm_per_μm": 0, "efficiency_of_an_ideal_solar_cell_0.5_μm_thick_by_direct_absorption_percent": 0.0}, "structure": {"cell": {"a": 4.304, "c": 15.31}, "sites": [["Ba", "3a", 0, 0, 0], ["C", "3b", 0, 0, 0.5], ["N", "6c", 0, 0, 0.4195]], "relaxed_in": "r²SCAN", "starting_structure": "a calculated one from the Materials Project"}, "ground_state": {"method": "r²SCAN", "program": "dft", "energy_above_hull_meV_per_atom": 10, "magnetic_order": "none"}, "notes_on_the_results": {"notes": ["Every transition is moved up by 0.88 eV, which makes the least direct gap 5.07 eV, as in HSE06. The band gap in HSE06 is 4.01 eV, and without phonons nothing is absorbed between the two.", "The transition across r²SCAN's least direct gap, at a point near k = (0.02, 0.02, 0.33), is weak: its Kane energy 2|p|²/m is 0.08 eV, as a mean over polarisations (0.12 across c and 0.01 along c). No transition at that point up to 3.0 eV higher has a mean Kane energy of 1 eV.", "Some polarisation reaches 1 per μm at 5.08 eV, and at 5.21 eV all of them do, a spread of 0.13 eV. By axis, it is first reached at 5.08 eV across c and 5.21 eV along c.", "Up to 12 eV, the mean ε₂, smoothed by 0.1 eV, has peaks of 3.2 at 6.4 eV, 4.2 at 7.5 eV, 3.3 at 9.1 eV and 2.7 at 10.1 eV.", "The onsets share the error of HSE06's gap. In our tests on crystals other than halides to which it gave 4 to 6 eV, HSE06 missed 14 measured band gaps by 0.4 eV on average, nearly always too narrow, and 28 edges of absorption by as much, either way.", "The remaining notes are on the crystal's structure and ground state.", "The crystal lies 10 meV per atom above another structure of this formula, one from our own calculations in space group I4/mcm."]}, "run_times": {"this_property": ["HSE06 single point with band energies (4 atoms, 108 k-points, bands at 5 k-points): 8 s on 16 vCPUs (AMD EPYC).", "r²SCAN single point with independent-particle optics (4 atoms, 245 k-points, 34 bands, k·p interpolation between the k-points): 15 s on 4 vCPUs (AMD EPYC).", "r²SCAN single point with independent-particle optics (4 atoms, 245 k-points, 1 k-point for the optics, 15 empty bands): 5 s on 4 vCPUs (AMD EPYC).", "Together these used 3.5 vCPU-minutes."]}}